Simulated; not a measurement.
{"formula": "CuPtIrS4", "space_group": "Imma", "property": "electric field gradients and quadrupole couplings", "method": {"name": "r²SCAN", "program": "dft", "known_error": "These runs use's own PAW data, which differ from the ground state's."}, "notes": ["The gradients are for atoms at rest. Vzz is the tensor's principal value of largest size. A coupling is the size of eQVzz/h, for the isotope's tabulated quadrupole moment Q (Stone, IAEA, INDC(NDS)-0833, 2021). A site's number counts its element's sites in the structure's order.", "Spin–orbit coupling is left out, which can move the gradients at and beside Pt and Ir. In our tests it moved some heavy elements' by next to nothing, and Bi's in Bi₂Se₃ by over half.", "The remaining notes are on the crystal's structure and ground state.", "r²SCAN puts Cu's and Ag's filled d levels too high, so such a compound's gap is typically 0.6 to 1.1 eV too narrow, and can close."], "values": {"sites": {"Cu": {"Vzz_1e21_V_per_m2": -0.25, "asymmetry": 0.57, "isotope": "63Cu", "quadrupole_coupling_size_MHz": 1.32, "highest_NQR_line_MHz": 0.693}, "Pt": {"Vzz_1e21_V_per_m2": null}, "Ir": {"Vzz_1e21_V_per_m2": -12.4, "asymmetry": 0.2, "Vzz_axis": "at 48° to its shortest bond (to S)", "isotope": "191Ir", "quadrupole_coupling_size_MHz": 245, "highest_NQR_line_MHz": 123}, "S1": {"Vzz_1e21_V_per_m2": -4.72, "asymmetry": 0.44, "isotope": "33S", "quadrupole_coupling_size_MHz": 7.91, "highest_NQR_line_MHz": 4.08}, "S2": {"Vzz_1e21_V_per_m2": 4.8, "asymmetry": 0.35, "isotope": "33S", "quadrupole_coupling_size_MHz": 8.06, "highest_NQR_line_MHz": 4.11}}}, "structure": {"cell": {"a": 7.013, "b": 7.018, "c": 9.905}, "sites": [["Cu", "4e", 0, 0.25, 0.6224], ["Pt", "4c", 0.25, 0.25, 0.25], ["Ir", "4a", 0, 0, 0], ["S", "8h", 0, 0.0183, 0.2387], ["S", "8i", 0.2273, 0.25, 0.0086]], "relaxed_in": "r²SCAN", "starting_structure": "a calculated one from the Alexandria database"}, "ground_state": {"method": "r²SCAN", "program": "dft", "energy_above_hull_meV_per_atom": 0, "magnetic_order": "none"}, "notes_on_the_results": {"notes": ["In 10²¹ V/m², Vzz comes out as −12.3 (asymmetry 0.02) at Pt. That isn't given as a value, since it's what is left of large parts that cancel, on which our codes have disagreed.", "By Löwdin's projections in the DFT code, Ir's d orbitals hold 7.84 electrons, and dxy + dx²−y² − (dxz + dyz)/2 − dz² is −0.05, with z along the axis of Vzz. These counts move charge from anions to cations, so they compare only between sites with like neighbours, and to about 0.03 electron. A positive imbalance makes Vzz more positive, but uneven p orbitals, which aren't counted, often outweigh it.", "The gradient at Ir is less sure than the known error says."]}, "run_times": {"this_property": ["r²SCAN single point with electric field gradients (14 atoms, 180 k-points): 38 s on 4 vCPUs (Intel Xeon).", "r²SCAN single point (14 atoms, 180 k-points): 25 s on 4 vCPUs (AMD EPYC).", "Together these used 4.2 vCPU-minutes."]}}